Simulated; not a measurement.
{"formula": "Ta2Se3S6", "space_group": "P-1", "property": "band gap", "method": {"name": "HSE06, without phonons or spin–orbit coupling, but for the values that name the coupling", "program": "dft", "known_error": "In our tests on 150 semiconductors to which it gave 1 to 4 eV, HSE06 missed the measured gap by 0.3 eV on average, and was up to about 1 eV too narrow in ionic ones."}, "notes": ["The change that spin–orbit coupling makes to the gap is from HSE06 made self-consistent with it.", "Coordinates of k are in the reciprocal axes of the conventional cell."], "values": {"band_gap_eV": 1.22, "gap_type": "indirect", "valence_top_at": "zone-boundary point k = (0, 0, 0.5)", "conduction_bottom_at": "zone-boundary point k = (0.5, 0, −0.5)", "least_direct_gap_eV": 1.39, "least_direct_gap_at": "zone-boundary point k = (0.5, 0.5, 0)", "band_gap_with_spin_orbit_eV": 1.22, "least_direct_gap_with_spin_orbit_eV": 1.38}, "structure": {"cell": {"a": 6.125, "b": 6.225, "c": 16.832, "alpha": 82.53, "beta": 87.18, "gamma": 61.82}, "sites": [["Ta", "2i", 0.1948, 0.1158, 0.4989], ["Ta", "2i", 0.3036, 0.3877, 0.9969], ["Se", "2i", 0.0428, 0.4721, 0.7039], ["Se", "2i", 0.3163, 0.0681, 0.7508], ["Se", "2i", 0.3303, 0.9354, 0.2017], ["S", "2i", 0.0001, 0.611, 0.0873], ["S", "2i", 0.122, 0.8983, 0.4101], ["S", "2i", 0.1445, 0.4764, 0.5746], ["S", "2i", 0.3736, 0.6679, 0.9105], ["S", "2i", 0.3576, 0.9709, 0.0688], ["S", "2i", 0.4846, 0.2024, 0.4203]], "relaxed_in": "r²SCAN+rVV10", "starting_structure": "a calculated one from the Alexandria database"}, "ground_state": {"method": "r²SCAN+rVV10", "program": "dft", "energy_above_hull_meV_per_atom": 86, "band_gap_eV": 0.75, "band_gap_with_spin_orbit_eV": 0.75, "magnetic_order": "none"}, "run_times": {"this_property": ["HSE06 single point with band energies (22 atoms, 24 k-points, bands at 6 k-points): 45 s on 32 vCPUs (AMD EPYC).", "HSE06 single point with band energies (22 atoms, 9 k-points, bands at 4 k-points): 24 s on 16 vCPUs (AMD EPYC).", "HSE06 single point (22 atoms, 24 k-points): 38 s on 32 vCPUs (AMD EPYC).", "HSE06+SOC single point with band energies (22 atoms, 9 k-points, bands at 4 k-points): 1.9 min on 32 vCPUs (AMD EPYC).", "Together these used 1.9 vCPU-hours."]}}